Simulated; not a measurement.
{"formula": "CoPt", "space_group": "I4_1/amd", "property": "plasma frequency and Fermi velocity", "method": {"name": "r²SCAN", "program": "The DFT code and BoltzTraP2 26.3.1", "known_error": "In our tests on 28 metals, its plasma frequencies missed the measured ones by 13% in the median and were mostly too high, most of all in the magnets Fe and FeSn, at 1.7 and 2.6 times the measured."}, "notes": ["BoltzTraP2 interpolated the bands from 330 irreducible k-points. The sums over the Fermi surface are at 300 K, without spin–orbit coupling. The plasma frequency is Drude's, unscreened. All electrons are taken to have one mean free path λ, which isn't calculated. Correlations that make electrons heavier are left out.", "These are the figures of the magnetic order that is given, and can change much with that order.", "The remaining notes are on the crystal's structure and ground state.", "r²SCAN puts the magnetic metals Cr, Fe and Co too low in energy beside many of their compounds, so one that has been made can seem unstable, most of all where that element is among its competing phases.", "r²SCAN can give a metal moments that are too large, or that the real one lacks, and can choose the wrong order."], "caution": "The crystal's structure or ground state is in some doubt; see the notes after the results.", "values": {"plasma_frequency_eV": 6.02, "rms_fermi_velocity_1e5_m_per_s": 5.21, "resistivity_times_mean_free_path_1e-16_ohm_m2": 8.21, "lowest_plasma_frequency_eV": 5.79, "highest_plasma_frequency_eV": 6.45, "resistivity_times_mean_free_path_along_best_axis_1e-16_ohm_m2": 7.12, "resistivity_times_mean_free_path_along_worst_axis_1e-16_ohm_m2": 8.89, "spin_polarisation_of_current_percent": 25}, "structure": {"origin_choice": 2, "cell": {"a": 3.788, "c": 7.453}, "sites": [["Co", "4a", 0, 0.75, 0.125], ["Pt", "4b", 0, 0.25, 0.375]], "relaxed_in": "r²SCAN", "starting_structure": "a calculated one from the Alexandria database"}, "ground_state": {"method": "r²SCAN", "program": "dft", "energy_above_hull_meV_per_atom": 43, "magnetic_order": "ferromagnetic"}, "notes_on_the_results": {"notes": ["The plasma frequency is 5.79 eV in the ab plane and 6.45 along c, with a root mean square of 6.02.", "The resistivity times λ is 8.89 × 10⁻¹⁶ Ω m² in the ab plane and 7.12 along c, with a harmonic mean of 8.21.", "The mean plasma frequency is 4.76 eV for the majority spin and 3.68 eV for the minority spin, which add in squares. In these sums the two spins have 0.16 and 0.52 states per eV and atom, with root-mean-square velocities of 8.55 and 3.63 × 10⁵ m/s. With one relaxation time, the current's spin polarisation is 25%, in favour of the majority spin.", "The remaining notes are on the crystal's structure and ground state.", "Another structure of this formula, a measured one (COD 1525472) in space group P4/mmm, lies 40 meV per atom below the crystal."]}, "run_times": {"this_property": ["r²SCAN single point with band energies, 3 runs (4 atoms, 3,888 k-points, spin-polarised): from 9 s (bands at 320 k-points) to 14 s (bands at 330 k-points) on 16 vCPUs, summing to 36 s.", "BoltzTraP2, band interpolation and Boltzmann transport, 2 runs (4 atoms, 11 bands): 24 s (330 irreducible k-points) and 27 s (163 irreducible k-points) on 4 vCPUs (Intel Xeon).", "Together these used 13 vCPU-minutes."]}}